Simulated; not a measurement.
{"formula": "Sc14HfTi", "space_group": "Amm2", "property": "Bader charges", "method": {"name": "r²SCAN, with Bader's analysis of the density", "program": "our DFT code", "known_error": "In our tests on over 100 crystals, our DFT code's and VASP's mean charges of an element differed by 0.01 e in the median, and by about 0.3 e at most, in perchlorates, where our DFT code's match a calculation with all the electrons."}, "notes": ["A Bader charge is not an oxidation state: in a salt it's usually smaller, and in an alloy it also counts how the atoms share the space.", "Our own script averages the atoms' charges, and gives any maximum of the density on a bond between two like atoms of a non-metal or metalloid to those atoms.", "Electrons between the atoms, as in an electride, count as an atom's unless the density has a maximum there.", "The values leave out spin–orbit coupling.", "The remaining notes are on the crystal's structure and ground state.", "r²SCAN can give a metal moments that are too large, or that the real one lacks, and can choose the wrong order."], "caution": "Some of these results are doubtful; see the notes after them.", "structure": {"cell": {"a": 10.459, "b": 6.518, "c": 11.356}, "sites": [["Sc", "2a", 0, 0, 0], ["Sc", "2a", 0, 0, 0.5002], ["Sc", "4c", 0.2547, 0, 0.1648], ["Sc", "4c", 0.2579, 0, 0.6635], ["Sc", "4d", 0, 0.2495, 0.7501], ["Sc", "4e", 0.5, 0.2478, 0.251], ["Sc", "8f", 0.2599, 0.2486, 0.4185], ["Hf", "2b", 0.5, 0, 0.0018], ["Ti", "2b", 0.5, 0, 0.4994]], "relaxed_in": "r²SCAN", "starting_structure": "a calculated one from the Alexandria database"}, "values": {"mean_charges_e": {"Sc": null, "Hf": -3.15, "Ti": -1.69}, "mean_basin_volumes_Å3": {"Sc": 20.3, "Hf": 48.9, "Ti": 34.6}, "electrons_outside_the_atoms_per_formula_unit": null}, "ground_state": {"method": "r²SCAN", "program": "our DFT code", "energy_above_hull_meV_per_atom": 31, "magnetic_order": "ferrimagnetic"}, "notes_on_the_results": {"notes": ["The density has maxima away from the nuclei, whose 2.36 electrons per formula unit belong to no atom.", "Some are so faint that a small change of the density could remove them. Sc has +0.51 e with them and about +0.35 without, so its charge is not settled.", "The basins leave out 5% of the cell, where the density is under 0.001 electrons per bohr³ or belongs to no atom."]}, "run_times": {"this_property": ["Our DFT code, r²SCAN single point with Bader charges (16 atoms, 600 k-points, spin-polarised): 4.8 min on 16 vCPUs (AMD EPYC)."]}}